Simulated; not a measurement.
{"series": "Asymmetric high-angle grain boundaries in Al (fcc)", "what_changes": "the misorientation and the plane, drawn at random from those that fit a small cell, and not from a real film's", "about": "These values are gathered from the members' own records, and the series may have further members that aren't given here. A pair of members is compared in the methods that have both. The methods disagree on it if two put it in opposite orders, each by more than any stated margin, and it's otherwise too close to tell if one is within that margin. Signs are counted likewise. A percentage is null where the mean size is within the margin. Agreement between methods doesn't show that they're right.", "quantities": [{"quantity": "the specific resistance at 300 K, in fΩ m²", "methods_and_checks": ["Plane-wave DFT, of one flat boundary in a small repeat, which r²SCAN relaxed from learned potentials' proposals. A resistance is from the Landauer transmission, and leaves out the perfect crystals' ballistic one. This method missed its lab check. As a share of what measured polycrystals show for each boundary crossed, which is itself uncertain by up to twofold, the median resistance of three to five clean general boundaries was about 110% in Al, 30% in Cu and 30% in Ni. Against less certain measurements it was about 110% in Ag, 50% in Au and 90% in Mo. In Zn the search gave too few boundaries to compare. Earlier studies by this method missed too, as real boundaries in bulk metals resisted more than the calculated ones. These energies haven't been compared with measurements."], "members": [{"member": "asymmetric 21.8° boundary (1 -5 3)/(1 -17 5) (Σ21)", "r²SCAN": 0.324, "PBEsol": 0.289, "LAK": 0.332}, {"member": "asymmetric 27.8° boundary (2 -8 7)/(-10 4 1) (Σ13)", "r²SCAN": 0.377, "PBEsol": 0.333, "LAK": 0.385}, {"member": "asymmetric 33.6° boundary (-2 -13 5)/(-3 -3 2) (Σ33)", "r²SCAN": 0.409, "PBEsol": 0.356, "LAK": 0.425}, {"member": "asymmetric 35.4° boundary (1 -4 1)/(-11 -4 5) (Σ27)", "r²SCAN": 0.353, "PBEsol": 0.31, "LAK": 0.363}, {"member": "asymmetric 40.5° boundary (5 -14 3)/(-5 -13 6) (Σ23)", "r²SCAN": 0.407, "PBEsol": 0.355, "LAK": 0.419}, {"member": "asymmetric 43.2° boundary (5 -8 4)/(-10 -2 1) (Σ35)", "r²SCAN": 0.376, "PBEsol": 0.332, "LAK": 0.385}, {"member": "asymmetric 44.4° boundary (1 -11 5)/(-1 -1 1) (Σ21)", "r²SCAN": 0.343, "PBEsol": 0.306, "LAK": 0.352}, {"member": "asymmetric 46.4° boundary (12 -11 5)/(16 -3 -5) (Σ29)", "r²SCAN": 0.316, "PBEsol": 0.289, "LAK": 0.322}, {"member": "asymmetric 48.2° boundary (5 -7 1)/(-1 -1 1) (Σ15)", "r²SCAN": 0.348, "PBEsol": 0.308, "LAK": 0.358}, {"member": "asymmetric 48.9° boundary (1 -4 0)/(-10 -2 7) (Σ51)", "r²SCAN": 0.406, "PBEsol": 0.347, "LAK": 0.423}, {"member": "asymmetric 50.1° boundary (2 -3 0)/(-2 8 -7) (Σ39)", "r²SCAN": 0.424, "PBEsol": 0.371, "LAK": 0.437}, {"member": "asymmetric 52.2° boundary (3 -4 0)/(2 -11 10) (Σ75)", "r²SCAN": 0.428, "PBEsol": 0.381, "LAK": 0.438}, {"member": "asymmetric 52.2° boundary (5 -11 3)/(-5 -9 7) (Σ31)", "r²SCAN": 0.342, "PBEsol": 0.303, "LAK": 0.35}, {"member": "asymmetric 61.9° boundary (1 -5 5)/(-7 -1 1) (Σ17)", "r²SCAN": 0.375, "PBEsol": 0.331, "LAK": 0.386}], "agreement": {"margin": 0.01, "all methods": {"on_each_member's_sign": {"agree": 14, "disagree": 0}, "on_each_pair's_order": {"agree": 77, "disagree": 0, "too_close_to_tell": 14}}, "PBEsol against r²SCAN": {"on_each_member's_sign": {"agree": 14, "disagree": 0}, "on_each_pair's_order": {"agree": 77, "disagree": 0, "too_close_to_tell": 14}, "mean_difference": -0.0441, "mean_absolute_difference_as_percent_of_the_mean_size": 11.8, "mean_absolute_difference_in_changes_between_members_as_percent_of_their_mean_size": 22.3}, "LAK against r²SCAN": {"on_each_member's_sign": {"agree": 14, "disagree": 0}, "on_each_pair's_order": {"agree": 78, "disagree": 0, "too_close_to_tell": 13}, "mean_difference": 0.0105, "mean_absolute_difference_as_percent_of_the_mean_size": 2.8, "mean_absolute_difference_in_changes_between_members_as_percent_of_their_mean_size": 8.0}}}, {"quantity": "the energy, in J/m²", "methods_and_checks": ["Plane-wave DFT, of one flat boundary in a small repeat, which r²SCAN relaxed from learned potentials' proposals. A resistance is from the Landauer transmission, and leaves out the perfect crystals' ballistic one. This method missed its lab check. As a share of what measured polycrystals show for each boundary crossed, which is itself uncertain by up to twofold, the median resistance of three to five clean general boundaries was about 110% in Al, 30% in Cu and 30% in Ni. Against less certain measurements it was about 110% in Ag, 50% in Au and 90% in Mo. In Zn the search gave too few boundaries to compare. Earlier studies by this method missed too, as real boundaries in bulk metals resisted more than the calculated ones. These energies haven't been compared with measurements."], "members": [{"member": "asymmetric 21.8° boundary (1 -5 3)/(1 -17 5) (Σ21)", "r²SCAN": 0.57, "PBEsol": 0.48, "RPBE": 0.43}, {"member": "asymmetric 27.8° boundary (2 -8 7)/(-10 4 1) (Σ13)", "r²SCAN": 0.59, "PBEsol": 0.5, "RPBE": 0.44}, {"member": "asymmetric 33.6° boundary (-2 -13 5)/(-3 -3 2) (Σ33)", "r²SCAN": 0.73, "PBEsol": 0.62, "RPBE": 0.55}, {"member": "asymmetric 35.4° boundary (1 -4 1)/(-11 -4 5) (Σ27)", "r²SCAN": 0.7, "PBEsol": 0.59, "RPBE": 0.52}, {"member": "asymmetric 40.5° boundary (5 -14 3)/(-5 -13 6) (Σ23)", "r²SCAN": 0.71, "PBEsol": 0.61, "RPBE": 0.54}, {"member": "asymmetric 43.2° boundary (5 -8 4)/(-10 -2 1) (Σ35)", "r²SCAN": 0.73, "PBEsol": 0.62, "RPBE": 0.55}, {"member": "asymmetric 44.4° boundary (1 -11 5)/(-1 -1 1) (Σ21)", "r²SCAN": 0.63, "PBEsol": 0.54, "RPBE": 0.47}, {"member": "asymmetric 46.4° boundary (12 -11 5)/(16 -3 -5) (Σ29)", "r²SCAN": 0.64, "PBEsol": 0.54, "RPBE": 0.47}, {"member": "asymmetric 48.2° boundary (5 -7 1)/(-1 -1 1) (Σ15)", "r²SCAN": 0.59, "PBEsol": 0.5, "RPBE": 0.44}, {"member": "asymmetric 48.9° boundary (1 -4 0)/(-10 -2 7) (Σ51)", "r²SCAN": 0.68, "PBEsol": 0.57, "RPBE": 0.5}, {"member": "asymmetric 50.1° boundary (2 -3 0)/(-2 8 -7) (Σ39)", "r²SCAN": 0.65, "PBEsol": 0.55, "RPBE": 0.48}, {"member": "asymmetric 52.2° boundary (3 -4 0)/(2 -11 10) (Σ75)", "r²SCAN": 0.65, "PBEsol": 0.54, "RPBE": 0.48}, {"member": "asymmetric 52.2° boundary (5 -11 3)/(-5 -9 7) (Σ31)", "r²SCAN": 0.57, "PBEsol": 0.48, "RPBE": 0.43}, {"member": "asymmetric 61.9° boundary (1 -5 5)/(-7 -1 1) (Σ17)", "r²SCAN": 0.46, "PBEsol": 0.4, "RPBE": 0.35}], "agreement": {"margin": 0.03, "all methods": {"on_each_member's_sign": {"agree": 14, "disagree": 0}, "on_each_pair's_order": {"agree": 63, "disagree": 0, "too_close_to_tell": 28}}, "PBEsol against r²SCAN": {"on_each_member's_sign": {"agree": 14, "disagree": 0}, "on_each_pair's_order": {"agree": 67, "disagree": 0, "too_close_to_tell": 24}, "mean_difference": -0.0971, "mean_absolute_difference_as_percent_of_the_mean_size": 15.3, "mean_absolute_difference_in_changes_between_members_as_percent_of_their_mean_size": 16.9}, "RPBE against r²SCAN": {"on_each_member's_sign": {"agree": 14, "disagree": 0}, "on_each_pair's_order": {"agree": 63, "disagree": 0, "too_close_to_tell": 28}, "mean_difference": -0.161, "mean_absolute_difference_as_percent_of_the_mean_size": 25.3, "mean_absolute_difference_in_changes_between_members_as_percent_of_their_mean_size": 26.2}}}]}